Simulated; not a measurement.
{"formula": "BaPb(SO4)2", "space_group": "Pmc2_1", "property": "Bader charges", "method": {"name": "r²SCAN, with Bader's analysis of the density", "program": "our DFT code", "known_error": "In our tests on over 100 crystals, our DFT code's and VASP's mean charges of an element differed by 0.01 e in the median, and by about 0.3 e at most, in perchlorates, where our DFT code's match a calculation with all the electrons."}, "notes": ["A Bader charge is not an oxidation state: in a salt it's usually smaller, and in an alloy it also counts how the atoms share the space.", "Our own script averages the atoms' charges, and gives any maximum of the density on a bond between two like atoms of a non-metal or metalloid to those atoms.", "The values leave out spin–orbit coupling.", "The remaining notes are on the crystal's structure and ground state.", "The gap in r²SCAN is typically 20 to 30% too narrow, by our tests.", "With spin–orbit coupling a gap in r²SCAN is usually too narrow, so it needn't be nearer the real one than the gap without."], "values": {"mean_charges_e": {"Ba": 1.72, "Pb": 1.62, "S": 4.06, "O": -1.43}, "mean_basin_volumes_Å3": {"Ba": 22.8, "Pb": 20.9, "S": 3.4, "O": 14.4}}, "structure": {"cell": {"a": 5.452, "b": 7.008, "c": 8.679}, "sites": [["Ba", "2a", 0, 0.0851, 0], ["Pb", "2b", 0.5, 0.4048, 0.358], ["S", "2a", 0, 0.4327, 0.6076], ["S", "2b", 0.5, 0.0607, 0.7426], ["O", "2a", 0, 0.3182, 0.4638], ["O", "2a", 0, 0.3118, 0.7445], ["O", "2b", 0.5, 0.1391, 0.5854], ["O", "2b", 0.5, 0.2108, 0.8623], ["O", "4c", 0.2226, 0.4422, 0.1057], ["O", "4c", 0.2814, 0.0645, 0.264]], "relaxed_in": "r²SCAN", "starting_structure": "a calculated one from the Materials Project"}, "ground_state": {"method": "r²SCAN", "program": "our DFT code", "energy_above_hull_meV_per_atom": 5, "magnetic_order": "none"}, "run_times": {"this_property": ["Our DFT code, r²SCAN single point with Bader charges (24 atoms, 120 k-points): 29 s on 16 vCPUs (Intel Xeon)."]}}